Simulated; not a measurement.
{"material": "amorphous B₃₅C₂₈N₂₅H₁₂ at 3.049 g/cm³", "family": "covalent amorphous films", "design": {"base": "B", "second": "H", "second_percent": 12, "third": "C", "third_percent": 28, "fourth": "N", "fourth_percent": 25, "packing": 96}, "nominal_atomic_percent": {"B": 35.0, "C": 28.0, "H": 12.0, "N": 25.0}, "method": "One cell of this glass, which learned potentials quenched from the melt and DFT then relaxed. One cell's values scatter about the glass's. Springs hindered gas molecules from forming while it was hot, and where there is Si they also hinder any O from bonding to C or H. The density is an input. So fast a quench leaves far more dangling bonds than a real film has, and the composition may really crystallise or unmix. VASP then calculated the cells in r²SCAN+rVV10 at one k-point, without spin. A cell counts as relaxed if no force is over 0.15 eV/Å. A learned potential proposes how the ions follow a strain or a field, and directions in which it slides are pinned. That can leave one cell's modulus a fifth too high. The moduli are Voigt's averages, an upper bound. Neighbours are counted within 0.4 Å of the sum of their covalent radii but not across four-membered rings, and their means are over the atoms other than hydrogen. The mean bond length averages each kind of bond's median, and leaves out bonds to hydrogen. The formation energy is from the elements' crystals and molecules, whose runs had their own cutoff and k-meshes, with no correction. The electrons' responses are plain r²SCAN's. The spectrum is of independent electrons on a finer mesh, with the empty bands raised by HSE06's shift. The index is at 633 nm, from ε∞ in a finite field, with that spectrum's dispersion. A defect's absorption can pull a cell's index below √ε∞.", "check_against_measurements": {"summary": "Against measurements on deposited films, at their measured densities, this method's mean error, and its root-mean-square error in a change, were: Young's modulus 15% high and 31% (9 cases, and 4 with no value); index 31% high and 76% (10 cases, and 7 with no value); dielectric constant κ 4% low and 23% (13 cases, and 1 with no value). Over amorphous materials of all sorts, they were 1% high and 2% for 50 bond lengths, and 1% high and 13% for 53 coordination numbers. The index did no better than predicting no change. No formation energy or thermal conductivity was compared.", "properties": {"Young's modulus": {"bar": "missed, with an error in a change of 31%, against a bar of 22% and 143% for predicting no change", "least_change_taken_as_resolved": "37%"}, "dielectric constant κ": {"bar": "missed, with an error in a change of 23%, against a bar of 15% and 40% for predicting no change", "least_change_taken_as_resolved": "27%"}, "mean bond length": {"bar": "missed, with an error in a change of 2.7% among films, against a bar of 2% and 22% for predicting no change", "least_change_taken_as_resolved": "4%"}, "mean coordination number": {"bar": "missed, with an error in a change of 13% (15% among films), against a bar of 10% and 69% for predicting no change", "least_change_taken_as_resolved": "17%"}}, "failed": {"refractive index": "an error in a change of 76%, against a bar of 3.5% and 18% for predicting no change"}}, "atoms_in_the_cell": {"B": 38, "C": 30, "H": 13, "N": 27}, "density_g_per_cm3": 3.049, "mean_coordination": 3.863, "mean_bond_length_angstrom": 1.55, "formation_energy_ev_per_atom": -0.124, "pressure_gpa": 25.989, "hse06_gap_between_levels_at_gamma_ev": 1.83, "failures": ["It gave no elastic constants. The learned potential, which proposes the ions' moves, kept sliding into other minima.", "It gave no response to a field. Its ε∞ was very uneven or far too large, as a level in the gap can make it, and is left out."], "structure_from_the_learned_potential": {"cubic_cell_side_angstrom": 8.586, "positions_angstrom": {"B": [[2.92, 3.071, 3.446], [8.551, 3.562, 2.504], [3.734, 5.444, 3.742], [5.466, 5.486, 5.827], [0.674, 6.441, 1.686], [3.005, 0.688, 2.372], [6.847, 8.556, 2.51], [6.684, 2.388, 2.478], [7.773, 2.863, 0.274], [3.447, 3.378, 0.785], [5.148, 7.704, 7.394], [1.419, 4.489, 2.865], [2.383, 3.221, 7.333], [2.085, 5.784, 7.071], [4.882, 6.228, 1.192], [1.944, 7.654, 3.748], [4.458, 1.378, 2.131], [1.281, 2.602, 2.887], [5.58, 2.09, 0.061], [7.229, 2.125, 4.508], [5.811, 4.05, 4.069], [6.403, 0.402, 0.944], [8.26, 1.452, 6.952], [2.022, 0.273, 6.762], [4.838, 3.926, 1.998], [0.79, 0.326, 1.868], [0.65, 6.497, 5.359], [3.05, 5.105, 1.144], [8.284, 2.071, 3.257], [0.426, 3.772, 6.885], [8.24, 5.202, 4.854], [5.632, 4.498, 8.308], [2.022, 4.436, 5.173], [4.258, 0.868, 7.09], [7.991, 8.379, 4.074], [7.27, 6.455, 8.448], [7.027, 4.926, 1.691], [0.738, 4.844, 0.448]], "C": [[1.444, 4.444, 7.7], [7.082, 7.099, 3.169], [3.093, 0.989, 4.819], [6.599, 8.033, 7.129], [3.363, 0.195, 5.975], [5.617, 3.029, 6.229], [3.6, 5.831, 7.403], [0.996, 0.535, 0.256], [7.016, 0.715, 5.048], [5.663, 1.755, 7.042], [6.986, 7.983, 8.583], [2.743, 3.231, 5.882], [6.893, 6.057, 5.44], [2.953, 6.637, 4.589], [5.633, 0.633, 4.424], [6.42, 6.932, 4.373], [1.789, 8.1, 8.086], [5.771, 1.096, 3.008], [1.669, 1.838, 0.553], [2.847, 7.884, 1.707], [3.975, 7.434, 5.407], [7.339, 6.761, 6.767], [3.039, 2.384, 4.813], [1.012, 6.832, 7.732], [3.611, 6.269, 0.19], [5.151, 7.775, 4.44], [7.924, 5.995, 2.527], [4.257, 0.003, 8.372], [3.08, 7.715, 0.264], [6.89, 0.785, 6.566]], "H": [[8.002, 8.262, 0.08], [0.097, 0.791, 8.238], [6.94, 4.479, 6.808], [4.97, 1.288, 4.96], [5.243, 7.265, 1.616], [0.908, 2.602, 0.529], [3.87, 4.789, 7.289], [4.574, 3.191, 5.989], [3.528, 7.252, 2.246], [0.239, 3.176, 4.89], [1.155, 1.643, 5.455], [4.724, 7.616, 3.452], [0.851, 8.412, 5.282]], "N": [[1.615, 5.216, 1.625], [1.506, 7.597, 2.23], [4.961, 0.867, 0.716], [4.858, 4.938, 4.592], [3.849, 2.856, 2.255], [1.776, 1.527, 1.964], [0.2, 6.278, 0.225], [2.021, 5.912, 5.514], [6.245, 5.519, 0.525], [4.946, 3.491, 0.42], [0.452, 4.019, 5.446], [0.14, 6.92, 6.648], [4.545, 6.588, 6.534], [2.552, 4.468, 3.782], [8.126, 2.8, 7.48], [6.91, 1.964, 0.954], [2.798, 2.362, 8.45], [6.362, 3.126, 4.999], [0.972, 1.123, 6.308], [4.205, 5.284, 2.228], [2.692, 0.354, 3.76], [0.67, 7.737, 4.528], [8.167, 4.012, 1.089], [8.492, 4.906, 3.388], [6.185, 3.864, 2.623], [8.25, 0.624, 2.793], [5.936, 4.335, 6.886]]}}, "structure_relaxed_by_dft": {"cubic_cell_side_angstrom": 8.586, "positions_angstrom": {"B": [[2.935, 3.061, 3.436], [8.582, 3.5, 2.491], [3.747, 5.439, 3.742], [5.504, 5.504, 5.824], [0.689, 6.41, 1.72], [3.022, 0.671, 2.358], [6.914, 8.446, 2.413], [6.706, 2.398, 2.434], [7.773, 2.868, 0.236], [3.434, 3.384, 0.749], [5.131, 7.672, 7.451], [1.449, 4.426, 2.848], [2.349, 3.215, 7.326], [2.085, 5.758, 7.112], [4.9, 6.228, 1.189], [1.982, 7.632, 3.741], [4.422, 1.386, 2.09], [1.298, 2.554, 2.916], [5.515, 2.16, 8.581], [7.285, 2.111, 4.553], [5.843, 4.055, 4.037], [6.294, 0.605, 0.933], [8.189, 1.451, 6.907], [1.98, 0.251, 6.789], [4.823, 3.93, 1.986], [0.809, 0.283, 1.882], [0.794, 6.724, 5.512], [3.038, 5.082, 1.131], [8.241, 2.041, 3.249], [0.449, 3.738, 6.883], [8.08, 4.995, 4.842], [5.6, 4.542, 8.286], [2.001, 4.434, 5.171], [4.134, 0.966, 7.105], [7.974, 8.327, 4.131], [7.292, 6.476, 8.508], [7.032, 4.911, 1.686], [0.734, 4.817, 0.463]], "C": [[1.423, 4.435, 7.715], [7.073, 7.039, 3.139], [3.053, 0.984, 4.814], [6.582, 8.046, 7.275], [3.305, 0.206, 5.978], [5.63, 3.074, 6.201], [3.611, 5.811, 7.381], [0.98, 0.516, 0.266], [6.996, 0.698, 5.073], [5.602, 1.795, 7.016], [7.007, 8.009, 0.264], [2.716, 3.229, 5.88], [6.939, 6.109, 5.485], [2.98, 6.631, 4.58], [5.654, 0.624, 4.33], [6.458, 6.968, 4.381], [1.787, 8.075, 8.116], [5.795, 1.085, 2.863], [1.673, 1.802, 0.543], [2.867, 7.877, 1.708], [3.977, 7.458, 5.417], [7.359, 6.819, 6.839], [3.035, 2.397, 4.799], [1.055, 6.819, 7.789], [3.626, 6.253, 0.183], [5.153, 7.794, 4.421], [7.931, 5.965, 2.545], [4.244, 8.572, 8.322], [3.092, 7.709, 0.26], [6.8, 0.788, 6.619]], "H": [[8.015, 8.302, 0.315], [0.094, 0.748, 8.246], [6.965, 4.462, 6.874], [4.973, 1.334, 4.782], [5.254, 7.255, 1.64], [0.949, 2.598, 0.478], [3.893, 4.775, 7.226], [4.612, 3.259, 5.899], [3.54, 7.24, 2.245], [0.311, 3.149, 4.851], [1.208, 1.728, 5.583], [4.721, 7.575, 3.448], [0.83, 8.575, 5.238]], "N": [[1.618, 5.189, 1.645], [1.513, 7.567, 2.237], [4.902, 0.925, 0.656], [4.906, 4.947, 4.57], [3.854, 2.846, 2.236], [1.78, 1.503, 1.968], [0.208, 6.262, 0.257], [2.005, 5.925, 5.524], [6.244, 5.531, 0.532], [4.933, 3.522, 0.386], [0.446, 4.003, 5.436], [0.167, 6.998, 6.706], [4.559, 6.609, 6.532], [2.549, 4.468, 3.783], [8.119, 2.79, 7.449], [6.883, 1.999, 0.911], [2.817, 2.294, 8.386], [6.445, 3.159, 4.994], [0.897, 1.06, 6.284], [4.2, 5.288, 2.217], [2.722, 0.344, 3.75], [0.693, 7.755, 4.533], [8.177, 3.985, 1.094], [8.448, 4.913, 3.445], [6.176, 3.853, 2.594], [8.213, 0.545, 2.784], [5.955, 4.365, 6.881]]}}, "run_times": ["melt and quenches on learned NEPs in LAMMPS, and an anneal on PET-MAD-S 1.6, 6 runs (108 to 109 atoms): 4,833 to 7,105 s each on 4 vCPUs (AMD EPYC, Intel Xeon).", "r²SCAN+rVV10 relaxation in VASP, 6 runs (108 to 109 atoms): 383 to 796 s each on 16 vCPUs (AMD EPYC, Intel Xeon).", "r²SCAN response to a field in VASP, 3 runs (108 atoms): 406 to 604 s each on 16 vCPUs (AMD EPYC).", "r²SCAN+rVV10 force constants in VASP (108 atoms): 702 s on 16 vCPUs (AMD EPYC).", "r²SCAN+rVV10 elastic constants in VASP, 4 runs (108 to 109 atoms): 422 to 1,240 s each on 16 vCPUs (AMD EPYC, Intel Xeon).", "HSE06 levels in VASP, 4 runs (108 to 109 atoms): 52 to 80 s each on 16 vCPUs (AMD EPYC, Intel Xeon).", "r²SCAN optical spectrum in VASP, 4 runs (108 to 109 atoms): 180 to 282 s each on 16 vCPUs (AMD EPYC, Intel Xeon).", "r²SCAN response to a field in VASP, with no result: 49 s on 16 vCPUs (Intel Xeon).", "r²SCAN+rVV10 force constants in VASP, with no result, 2 runs: 269 to 414 s each on 16 vCPUs (AMD EPYC, Intel Xeon).", "r²SCAN+rVV10 elastic constants in VASP, with no result, 2 runs: 392 to 576 s each on 16 vCPUs (AMD EPYC, Intel Xeon)."]}